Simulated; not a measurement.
{"material": "β-Al₀.₅Ga₁.₅O₃/β-Al₀.₂₅In₀.₂₅Ga₁.₅O₃ on β-Al₀.₂₅In₀.₂₅Ga₁.₅O₃(−201)", "family": "junctions of β-Ga₂O₃'s alloys", "design": {"substrate": "beta-Al0.25In0.25Ga1.5O3", "face": "-201", "first": "beta-Al0.5Ga1.5O3", "second": "beta-Al0.25In0.25Ga1.5O3"}, "junction": "β-Al₀.₅Ga₁.₅O₃/β-Al₀.₂₅In₀.₂₅Ga₁.₅O₃ on β-Al₀.₂₅In₀.₂₅Ga₁.₅O₃(−201)", "structure": "β-gallia", "substrate": "β-Al₀.₂₅In₀.₂₅Ga₁.₅O₃", "face": "(−201)", "method": {"program": "dft", "version": "0.2.0 for most permittivities and relaxations of superlattices", "settings": "PAW at 520 eV. Each layer is relaxed in r²SCAN as a strained bulk crystal. Its band edges are those of a dielectric-dependent hybrid, which is PBE0 with its share of exact exchange set once to the inverse of the layer's electronic permittivity in r²SCAN. r²SCAN adds the shifts from a finer k-mesh and from spin–orbit coupling. The potentials at the atoms of an r²SCAN superlattice line up the two layers, whose middles are held while the interfaces relax, and the barriers are the mean of its two interfaces'."}, "check_against_measurements": {"summary": "The barrier for electrons was compared with 10 measured junctions of β-(Al,Ga)₂O₃ on β-Ga₂O₃ (Bhuiyan et al., 2020, 2021 and 2023; Wakabayashi et al., 2018), each a valence offset from photoemission plus measured gaps, with up to 52% Al, which was rounded to eighths. Its mean error was 0.07 eV in a value and 0.12 eV in a change between two junctions, but nine of the ten come from one laboratory and are uncertain by 0.15 to 0.2 eV, and four are on (100), which isn't offered here since its calculated value depends by up to 0.2 eV on where the alloy's cell is cut. The barrier for holes, on which the type of alignment rests, failed its check, and the face's effect, alloys with In or more Al, other substrates and the gaps are unchecked.", "properties": {"barrier for electrons": {"bar": "met", "least_change_taken_as_resolved": "0.2 eV"}}, "failed": {"barrier for holes": "an error in a change of 0.133 eV, against a bar of 0.06 and 0.125 for predicting no change"}}, "warnings": "An alloy is one small ordered cell, the interfaces are undoped, and the atoms don't vibrate. Whether a layer could be grown, or would relax its strain, separate or take another structure, is untested.", "definitions": "The barrier for electrons is the second layer's conduction edge less the first's, and that for holes is the first's valence edge less the second's. Of the four methods, the last is the result, and the only one that the check against measurements speaks of. The substrate only sets the lattice in the plane. Strain is positive under tension, against a lattice that in an alloy is interpolated linearly between calculated ones.", "barriers_from_the_first_layer_into_the_second_eV": {"r²SCAN": {"electrons": -0.187, "holes": 0.008}, "HSE06": {"electrons": -0.185, "holes": 0.002}, "dielectric-dependent hybrid": {"electrons": -0.217, "holes": -0.054}, "that hybrid with spin–orbit coupling": {"electrons": -0.217, "holes": -0.054}}, "calculated_alignment": "between straddling and staggered, as one barrier is under 0.1 eV", "layers": [{"material": "β-Al₀.₅Ga₁.₅O₃", "is_an_ordered_model_of_an_alloy": true, "strains_along_the_cell_vectors_in_the_plane_percent": [2.25, 2.1], "principal_strains_in_the_plane_percent": [2.1, 2.25], "strain_along_the_growth_percent": -1.59, "mean_bonds_A": {"Al–O": 1.964, "Ga–O": 2.012, "Ga–O in tetrahedra": 1.855}, "electronic_permittivity_r2scan": 3.6, "share_of_exact_exchange": 0.278, "orbitals_of_the_edges_r2scan": {"valence": {"O 2p": 0.984, "Ga 3d": 0.009}, "conduction": {"O 2s": 0.302, "O 2p": 0.045, "Al 3s": 0.081, "Ga 4s": 0.565, "Ga 4p": 0.007}}, "gap_eV": {"r²SCAN": 3.083, "HSE06": 4.205, "dielectric-dependent hybrid": 5.219, "that hybrid with spin–orbit coupling": 5.219}, "structure_before_relaxing_A": {"symbols": ["O", "O", "O", "O", "O", "O", "O", "O", "O", "O", "O", "O", "Al", "Ga", "Al", "Ga", "Ga", "Ga", "Ga", "Ga"], "cell": [[14.927203, 0.0, 0.0], [0.0, 3.07, 0.0], [3.354754, 0.0, 4.592294]], "positions": [[3.310388, 0.0, 0.996528], [10.773989, 1.535, 0.996528], [13.20226, 0.0, 1.010305], [5.738659, 1.535, 1.010305], [8.292902, 0.0, 1.216958], [15.756504, 1.535, 1.216958], [9.989054, 0.0, 3.375336], [2.525453, 1.535, 3.375336], [5.079697, 0.0, 3.581989], [12.543298, 1.535, 3.581989], [14.971569, 0.0, 3.595766], [7.507968, 1.535, 3.595766], [5.095377, 0.0, 0.027554], [12.558979, 1.535, 0.027554], [13.186579, 0.0, 4.56474], [5.722978, 1.535, 4.56474], [14.875335, 0.0, 1.768033], [7.411733, 1.535, 1.768033], [3.406622, 0.0, 2.824261], [10.870223, 1.535, 2.824261]]}, "structure_after_relaxing_A": {"symbols": ["O", "O", "O", "O", "O", "O", "O", "O", "O", "O", "O", "O", "Al", "Ga", "Al", "Ga", "Ga", "Ga", "Ga", "Ga"], "cell": [[14.927203, 0.0, 0.0], [0.0, 3.07, 0.0], [3.473014, 0.0, 4.577937]], "positions": [[3.432127, 0.0, 0.979473], [10.757876, 1.535, 0.995086], [13.226073, 0.0, 0.993497], [5.798186, 1.535, 0.939248], [8.360305, 0.0, 1.169388], [15.799777, 1.535, 1.202701], [10.039912, -0.0, 3.408549], [2.60044, 1.535, 3.375236], [5.174144, 0.0, 3.58444], [12.602031, 1.535, 3.638689], [14.96809, 0.0, 3.598464], [7.64234, 1.535, 3.582851], [5.118318, 0.0, 0.012721], [12.515786, 1.535, 0.022393], [13.281899, 0.0, 4.565216], [5.884431, 1.535, 4.555544], [14.913276, 0.0, 1.730772], [7.477061, 1.535, 1.71167], [3.486941, 0.0, 2.847165], [10.923156, 1.535, 2.866267]]}}, {"material": "β-Al₀.₂₅In₀.₂₅Ga₁.₅O₃", "is_an_ordered_model_of_an_alloy": true, "strains_along_the_cell_vectors_in_the_plane_percent": [0.0, 0.0], "principal_strains_in_the_plane_percent": [0.0, 0.0], "strain_along_the_growth_percent": 0.0, "mean_bonds_A": {"In–O": 2.139, "Al–O": 1.954, "Ga–O": 2.01, "Ga–O in tetrahedra": 1.847}, "electronic_permittivity_r2scan": 3.71, "share_of_exact_exchange": 0.27, "orbitals_of_the_edges_r2scan": {"valence": {"O 2p": 0.985, "Ga 3d": 0.011}, "conduction": {"O 2s": 0.303, "O 2p": 0.036, "In 5s": 0.122, "Al 3s": 0.038, "Ga 4s": 0.486, "Ga 4p": 0.013}}, "gap_eV": {"r²SCAN": 2.905, "HSE06": 4.022, "dielectric-dependent hybrid": 4.948, "that hybrid with spin–orbit coupling": 4.949}, "structure_before_relaxing_A": {"symbols": ["O", "O", "O", "O", "O", "O", "O", "O", "O", "O", "O", "O", "In", "Al", "Ga", "Ga", "Ga", "Ga", "Ga", "Ga"], "cell": [[14.927203, 0.0, 0.0], [0.0, 3.07, 0.0], [3.448167, 0.0, 4.71088]], "positions": [[3.330658, 0.0, 1.022261], [10.79426, 1.535, 1.022261], [13.222811, 0.0, 1.036394], [5.75921, 1.535, 1.036394], [8.317657, 0.0, 1.248383], [15.781258, 1.535, 1.248383], [10.057713, 0.0, 3.462497], [2.594112, 1.535, 3.462497], [5.152559, 0.0, 3.674486], [12.61616, 1.535, 3.674486], [15.044712, 0.0, 3.688619], [7.58111, 1.535, 3.688619], [5.095938, 0.0, 0.028265], [12.559539, 1.535, 0.028265], [13.279432, 0.0, 4.682614], [5.815831, 1.535, 4.682614], [14.911299, 0.0, 1.813689], [7.447697, 1.535, 1.813689], [3.464071, 0.0, 2.897191], [10.927672, 1.535, 2.897191]]}, "structure_after_relaxing_A": {"symbols": ["O", "O", "O", "O", "O", "O", "O", "O", "O", "O", "O", "O", "In", "Al", "Ga", "Ga", "Ga", "Ga", "Ga", "Ga"], "cell": [[14.927203, 0.0, 0.0], [0.0, 3.07, 0.0], [3.472715, 0.0, 4.71103]], "positions": [[3.176659, -0.0, 1.067377], [10.917996, 1.535, 0.97317], [13.200905, -0.0, 0.967886], [5.86735, 1.535, 1.168017], [8.437297, 0.0, 1.248886], [15.684191, 1.535, 1.267164], [10.265239, 0.0, 3.389681], [2.512926, 1.535, 3.514893], [5.012165, -0.0, 3.726962], [12.737675, 1.535, 3.675811], [15.110143, 0.0, 3.694786], [7.47471, 1.535, 3.644826], [5.102785, -0.0, 0.001193], [12.561932, 1.535, -0.004019], [13.391003, 0.0, 4.691], [5.689195, 1.535, 4.706026], [14.83737, -0.0, 1.828343], [7.560993, 1.535, 1.789175], [3.347508, -0.0, 2.93122], [11.111134, 1.535, 2.827907]]}}], "superlattice": {"thicknesses_A": {"β-Al₀.₂₅In₀.₂₅Ga₁.₅O₃": 14.1, "β-Al₀.₅Ga₁.₅O₃": 13.7}, "atoms_held": [1, 4, 7, 10, 13, 16, 19, 22, 25, 28, 31, 34, 37, 40, 43, 46, 49, 52, 55, 58, 61, 64, 67, 70, 73, 76, 79, 82, 85, 88, 91, 94, 97, 100, 103, 106, 109, 112, 115, 118], "structure_before_relaxing_A": {"symbols": ["O", "O", "O", "O", "O", "O", "O", "O", "O", "O", "O", "O", "O", "O", "O", "O", "O", "O", "O", "O", "O", "O", "O", "O", "O", "O", "O", "O", "O", "O", "O", "O", "O", "O", "O", "O", "In", "In", "In", "Al", "Al", "Al", "Ga", "Ga", "Ga", "Ga", "Ga", "Ga", "Ga", "Ga", "Ga", "Ga", "Ga", "Ga", "Ga", "Ga", "Ga", "Ga", "Ga", "Ga", "O", "O", "O", "O", "O", "O", "O", "O", "O", "O", "O", "O", "O", "O", "O", "O", "O", "O", "O", "O", "O", "O", "O", "O", "O", "O", "O", "O", "O", "O", "O", "O", "O", "O", "O", "O", "Al", "Al", "Al", "Ga", "Ga", "Ga", "Al", "Al", "Al", "Ga", "Ga", "Ga", "Ga", "Ga", "Ga", "Ga", "Ga", "Ga", "Ga", "Ga", "Ga", "Ga", "Ga", "Ga"], "cell": [[14.927203, 0.0, 0.0], [0.0, 3.07, 0.0], [5.909984, 0.0, 27.866901]], "positions": [[3.176659, 0.0, 1.067377], [6.649374, 0.0, 5.778407], [10.122089, 0.0, 10.489437], [10.917996, 1.535, 0.97317], [14.390711, 1.535, 5.6842], [2.936223, 1.535, 10.39523], [13.200905, 0.0, 0.967886], [1.746417, 0.0, 5.678916], [5.219132, 0.0, 10.389946], [5.86735, 1.535, 1.168017], [9.340065, 1.535, 5.879047], [12.81278, 1.535, 10.590077], [8.437297, 0.0, 1.248886], [11.910012, 0.0, 5.959916], [15.382727, 0.0, 10.670946], [0.756988, 1.535, 1.267164], [4.229703, 1.535, 5.978194], [7.702418, 1.535, 10.689224], [10.265239, 0.0, 3.389681], [13.737954, 0.0, 8.100711], [17.210669, 0.0, 12.811741], [2.512926, 1.535, 3.514893], [5.985641, 1.535, 8.225923], [9.458356, 1.535, 12.936953], [5.012165, 0.0, 3.726962], [8.48488, 0.0, 8.437992], [11.957595, 0.0, 13.149022], [12.737675, 1.535, 3.675811], [16.21039, 1.535, 8.386841], [4.755902, 1.535, 13.097871], [15.110143, 0.0, 3.694786], [3.655655, 0.0, 8.405816], [7.12837, 0.0, 13.116846], [7.47471, 1.535, 3.644826], [10.947425, 1.535, 8.355856], [14.42014, 1.535, 13.066886], [5.102785, 0.0, 0.001193], [8.5755, 0.0, 4.712223], [12.048215, 0.0, 9.423253], [18.471916, 1.535, 27.862882], [1.107444, 1.535, 4.707011], [4.580159, 1.535, 9.418041], [13.391003, 0.0, 4.691], [16.863718, 0.0, 9.40203], [5.40923, 0.0, 14.11306], [5.689195, 1.535, 4.706026], [9.16191, 1.535, 9.417056], [12.634625, 1.535, 14.128086], [14.83737, 0.0, 1.828343], [3.382882, 0.0, 6.539373], [6.855597, 0.0, 11.250403], [7.560993, 1.535, 1.789175], [11.033708, 1.535, 6.500205], [14.506423, 1.535, 11.211235], [3.347508, 0.0, 2.93122], [6.820223, 0.0, 7.64225], [10.292938, 0.0, 12.35328], [11.111134, 1.535, 2.827907], [14.583849, 1.535, 7.538937], [3.129361, 1.535, 12.249967], [13.850272, 0.0, 15.112563], [17.323286, 0.0, 19.6905], [5.869097, 0.0, 24.268437], [6.248818, 1.535, 15.128176], [9.721832, 1.535, 19.706113], [13.194846, 1.535, 24.28405], [8.717015, 0.0, 15.126587], [12.190029, 0.0, 19.704524], [15.663043, 0.0, 24.282461], [16.216331, 1.535, 15.072338], [4.762142, 1.535, 19.650275], [8.235156, 1.535, 24.228212], [3.851247, 0.0, 15.302478], [7.324261, 0.0, 19.880415], [10.797275, 0.0, 24.458352], [11.290719, 1.535, 15.335791], [14.763733, 1.535, 19.913728], [18.236747, 1.535, 24.491665], [5.530854, 0.0, 17.541639], [9.003868, 0.0, 22.119576], [12.476882, 0.0, 26.697513], [13.018585, 1.535, 17.508326], [16.491599, 1.535, 22.086263], [19.964613, 1.535, 26.6642], [15.592289, 0.0, 17.71753], [19.065303, 0.0, 22.295467], [7.611114, 0.0, 26.873404], [8.092973, 1.535, 17.771779], [11.565987, 1.535, 22.349716], [15.039001, 1.535, 26.927653], [10.459032, 0.0, 17.731554], [13.932046, 0.0, 22.309491], [17.40506, 0.0, 26.887428], [18.060485, 1.535, 17.715941], [6.606296, 1.535, 22.293878], [10.07931, 1.535, 26.871815], [15.536463, 0.0, 14.145811], [4.082274, 0.0, 18.723748], [7.555288, 0.0, 23.301685], [8.006728, 1.535, 14.155483], [11.479742, 1.535, 18.73342], [14.952756, 1.535, 23.311357], [8.772841, 0.0, 18.698306], [12.245855, 0.0, 23.276243], [15.718869, 0.0, 27.85418], [16.302576, 1.535, 18.688634], [19.77559, 1.535, 23.266571], [8.321401, 1.535, 27.844508], [10.404218, 0.0, 15.863862], [13.877232, 0.0, 20.441799], [17.350246, 0.0, 25.019736], [17.895206, 1.535, 15.84476], [6.441017, 1.535, 20.422697], [9.914031, 1.535, 25.000634], [13.905086, 0.0, 16.980255], [17.3781, 0.0, 21.558192], [5.923911, 0.0, 26.136129], [6.414098, 1.535, 16.999357], [9.887112, 1.535, 21.577294], [13.360126, 1.535, 26.155231]]}, "structure_after_relaxing_A": {"symbols": ["O", "O", "O", "O", "O", "O", "O", "O", "O", "O", "O", "O", "O", "O", "O", "O", "O", "O", "O", "O", "O", "O", "O", "O", "O", "O", "O", "O", "O", "O", "O", "O", "O", "O", "O", "O", "In", "In", "In", "Al", "Al", "Al", "Ga", "Ga", "Ga", "Ga", "Ga", "Ga", "Ga", "Ga", "Ga", "Ga", "Ga", "Ga", "Ga", "Ga", "Ga", "Ga", "Ga", "Ga", "O", "O", "O", "O", "O", "O", "O", "O", "O", "O", "O", "O", "O", "O", "O", "O", "O", "O", "O", "O", "O", "O", "O", "O", "O", "O", "O", "O", "O", "O", "O", "O", "O", "O", "O", "O", "Al", "Al", "Al", "Ga", "Ga", "Ga", "Al", "Al", "Al", "Ga", "Ga", "Ga", "Ga", "Ga", "Ga", "Ga", "Ga", "Ga", "Ga", "Ga", "Ga", "Ga", "Ga", "Ga"], "cell": [[14.927203, 0.0, 0.0], [0.0, 3.07, 0.0], [5.909984, 0.0, 27.866901]], "positions": [[3.192068, 0.0, 1.107022], [6.649374, 0.0, 5.778407], [10.138867, 0.0, 10.478566], [10.894589, 1.535, 0.978862], [14.390711, 1.535, 5.6842], [2.913311, 1.535, 10.43878], [13.200928, 0.0, 0.986765], [1.746417, 0.0, 5.678916], [5.221588, -0.0, 10.368516], [5.900582, 1.535, 1.173766], [9.340065, 1.535, 5.879047], [12.834403, 1.535, 10.614886], [8.506623, 0.0, 1.240626], [11.910012, 0.0, 5.959916], [15.371227, -0.0, 10.640023], [0.752295, 1.535, 1.278148], [4.229703, 1.535, 5.978194], [7.712851, 1.535, 10.697628], [10.27813, 0.0, 3.405606], [13.737954, 0.0, 8.100711], [16.979189, -0.0, 12.887798], [2.513951, 1.535, 3.524047], [5.985641, 1.535, 8.225923], [9.531167, 1.535, 12.906732], [5.025089, 0.0, 3.737032], [8.48488, 0.0, 8.437992], [12.066195, 0.0, 13.104673], [12.748257, 1.535, 3.670602], [16.21039, 1.535, 8.386841], [4.609443, 1.535, 13.086778], [15.115158, 0.0, 3.703471], [3.655655, 0.0, 8.405816], [7.026188, -0.0, 13.095047], [7.489588, 1.535, 3.632894], [10.947425, 1.535, 8.355856], [14.604243, 1.535, 13.108974], [5.104734, 0.0, 0.020964], [8.5755, 0.0, 4.712223], [12.066151, 0.0, 9.432769], [18.463696, 1.535, 27.898766], [1.107444, 1.535, 4.707011], [4.574183, 1.535, 9.435705], [13.389823, 0.0, 4.699645], [16.863718, 0.0, 9.40203], [5.296272, -0.0, 14.09113], [5.701105, 1.535, 4.713626], [9.16191, 1.535, 9.417056], [12.794607, 1.535, 14.051446], [14.837628, 0.0, 1.849486], [3.382882, 0.0, 6.539373], [6.847358, -0.0, 11.223782], [7.60823, 1.535, 1.772322], [11.033708, 1.535, 6.500205], [14.538534, 1.535, 11.244033], [3.359015, 0.0, 2.966631], [6.820223, 0.0, 7.64225], [10.373134, 0.0, 12.334351], [11.113008, 1.535, 2.836276], [14.583849, 1.535, 7.538937], [2.93585, 1.535, 12.320906], [13.835009, -0.0, 15.069689], [17.323286, 0.0, 19.6905], [5.848118, -0.0, 24.279463], [6.279745, 1.535, 15.128061], [9.721832, 1.535, 19.706113], [13.214995, 1.535, 24.248216], [8.717669, -0.0, 15.109234], [12.190029, 0.0, 19.704524], [15.655505, 0.0, 24.305459], [16.201125, 1.535, 15.039323], [4.762142, 1.535, 19.650275], [8.210465, 1.535, 24.208315], [3.79224, -0.0, 15.309657], [7.324261, 0.0, 19.880415], [10.804195, 0.0, 24.486755], [11.294159, 1.535, 15.329415], [14.763733, 1.535, 19.913728], [18.222465, 1.535, 24.479286], [5.52567, -0.0, 17.534243], [9.003868, 0.0, 22.119576], [12.721075, 0.0, 26.629579], [13.022793, 1.535, 17.501683], [16.491599, 1.535, 22.086263], [19.881659, 1.535, 26.690807], [15.583594, -0.0, 17.701726], [19.065303, 0.0, 22.295467], [7.489663, -0.0, 26.926541], [8.089739, 1.535, 17.776593], [11.565987, 1.535, 22.349716], [15.190374, 1.535, 26.947342], [10.458031, -0.0, 17.725024], [13.932046, 0.0, 22.309491], [17.511335, 0.0, 26.909817], [18.050867, 1.535, 17.720295], [6.606296, 1.535, 22.293878], [9.881096, 1.535, 26.829625], [15.529375, -0.0, 14.110678], [4.082274, 0.0, 18.723748], [7.536371, -0.0, 23.291602], [8.016872, 1.535, 14.119878], [11.479742, 1.535, 18.73342], [14.959669, 1.535, 23.288018], [8.77517, -0.0, 18.691022], [12.245855, 0.0, 23.276243], [15.845848, 0.0, 27.879896], [16.292337, 1.535, 18.679292], [19.77559, 1.535, 23.266571], [8.156797, 1.535, 27.920132], [10.403021, -0.0, 15.845572], [13.877232, 0.0, 20.441799], [17.354674, 0.0, 25.044798], [17.85388, 1.535, 15.852746], [6.441017, 1.535, 20.422697], [9.878074, 1.535, 24.96508], [13.894529, -0.0, 16.941144], [17.3781, 0.0, 21.558192], [5.836396, -0.0, 26.15413], [6.416068, 1.535, 16.995763], [9.887112, 1.535, 21.577294], [13.565789, 1.535, 26.085657]]}}, "run_times": ["r²SCAN relaxation of a strained layer in the DFT code, 2 runs (20 atoms): 20 to 62 s each on 16 vCPUs (AMD EPYC, Intel Xeon).", "r²SCAN bands and permittivity of a strained layer in the DFT code, 2 runs (20 atoms): 44 to 164 s each on 16 vCPUs (AMD EPYC, Intel Xeon).", "r²SCAN, HSE06, dielectric-dependent hybrid and spin–orbit levels of a strained layer in the DFT code, 2 runs (20 atoms): 74 to 173 s each on 16 vCPUs (Intel Xeon).", "r²SCAN relaxation of the superlattice (120 atoms): 66 s on 16 vCPUs (AMD EPYC)."]}